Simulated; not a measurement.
{"formula": "NiPt2F11", "space_group": "Ibam", "property": "magnetic ground state among collinear orders", "method": {"name": "r²SCAN+U+rVV10 (U = 2.4 eV on Ni)", "program": "dft", "known_error": "On oxides and halides with a U in our tests, it told rightly whether a magnet has a net moment or is an antiferromagnet in 158 of 184, missed measured ordered moments by 0.3 μB on average, and gave an order to 10 of 11 that really have none. Its competing phases and elements may have used any of our builds. Put on one zero, their energies agreed within 0.13 meV per atom in nine of ten, but about one magnetic run in fifty ended in another state."}, "notes": ["The moments are spins alone, and a site's is that within a sphere whose radius is about 0.4 of its atom's shortest bond.", "A label such as F1 counts that element's sites, in the structure's order.", "The values with spin–orbit coupling rest on a further run, with no atom moved and the spins started along c. All the others leave it out."], "caution": "Some of these results are doubtful; see the notes after them.", "structure": {"cell": {"a": 8.341, "b": 8.86, "c": 9.875}, "sites": [["Ni", "4a", 0, 0, 0.25], ["Pt", "8j", 0.1789, 0.3469, 0], ["F", "4d", 0.5, 0, 0], ["F", "8j", 0.1706, 0.6965, 0], ["F", "16k", 0.0715, 0.2378, 0.1395], ["F", "16k", 0.1954, 0.0431, 0.3661]], "relaxed_in": "r²SCAN+U+rVV10 (U = 2.4 eV on Ni)", "starting_structure": "a calculated one from the Alexandria database"}, "values": {"magnetic_order": "ferromagnetic", "kind_of_order_is_decided_in_this_method": false, "net_moment_μB_per_formula_unit": 3.0, "magnetisation_T": 0.19, "site_moments_μB": {"Ni": 1.79, "Pt": 0.18, "F1": 0.07, "F2": 0.07, "F3": 0.05, "F4": 0.04}, "spin_polarisation_at_fermi_level_percent": -96, "whole_band_gap_of_the_insulating_spin_eV": 2.1, "with_spin_orbit": {"sizes_of_spin_moments_μB": {"Ni": 1.79, "Pt": 0.05}, "net_spin_moment_μB_per_formula_unit": 2.24}, "without_it_on_the_same_k_points": {"sizes_of_spin_moments_μB": {"Ni": 1.79, "Pt": 0.18}, "net_spin_moment_μB_per_formula_unit": 3.0}, "list_of_orders": [{"order": "parallel spins", "energy_meV_per_magnetic_atom": 0}, {"order": "spins opposed in all of the Ni–Ni pairs at 4.94 Å and all at 6.08 Å", "energy_meV_per_magnetic_atom": 3.6}, {"order": "parallel spins with the moments on Pt reversed", "energy_meV_per_magnetic_atom": 8.0}, {"order": "spins opposed in all of the Ni–Ni pairs at 4.94 Å and none at 6.08 Å", "energy_meV_per_magnetic_atom": 10.7}]}, "ground_state": {"method": "r²SCAN+U+rVV10", "program": "dft", "energy_above_hull_meV_per_atom": 161}, "notes_on_the_results": {"notes": ["By their coarse meshes of k-points, the list's energies can be several meV off.", "The polarisation is averaged over about 0.1 eV, and is negative since it favours the minority spin.", "Started from a learned potential's guess instead, DFT relaxes the crystal into another form, with space group C2 and 14.02 Å³ per atom, which is 55 meV per atom lower, and which the energy above the hull doesn't count. That form is ferromagnetic, with moments of up to 1.76 μB within atomic spheres.", "The magnetic order is undecided, since the lowest states are too close to rank with confidence. One of them has a net moment of 1.0 μB per formula unit, and the values are for another. The pairs that F bridges at over 140° are Ni–F–Pt at 3.89 Å (155°); and Pt–F–Pt at 4.03 Å (180°).", "This is the lowest state found from 18 collinear starts. The list's distances and energies, per Ni, are from rougher runs with fewer k-points, on the structure relaxed from parallel spins. With the full k-points, and relaxed only where that promised a gain, the best other state lies 3.6 meV per Ni higher. The list leaves out further states, from +8.0 up.", "The electrons with a U may settle in several states, and this is the lowest that a search found in this cell. A run that starts from free atoms' orbitals, with high parallel spins, ends instead in another metallic state. Before DFT's relaxation, which may have begun from a structure that a learned potential had relaxed, that lies 32 meV per atom above the lowest state that a search of the orbitals finds.", "The ground state's Fermi level lies about 0.2 eV below a gap of about 1.8 eV, with 2 holes between them for every 28 atoms. It is a half-metal, with its gap in the majority spin.", "The crystal comes out as a metal with its U, which suits insulators: a U favours moments, and an order of charges or orbitals that would open a gap can be missed."]}}